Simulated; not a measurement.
{"formula": "Rb3Ca2NpO6", "space_group": "C2/m", "property": "relaxed structure and formation energy", "method": {"name": "r²SCAN", "program": "dft", "known_error": "On compounds of Pa to Cm in our tests, with or without rVV10, it missed over 50 measured formation enthalpies by 0.07 to 0.08 eV per atom and 147 volumes by 2.2% on average."}, "notes": ["A learned potential took the relaxation's first steps, and DFT finished it. No distortion of lower symmetry was looked for, except any that an order of spins or orbitals brings, so the crystal may be unstable against one.", "The values with spin–orbit coupling rest on a further run, with no atom moved and the spins started along c. All the others leave it out. With Pa to Cm we haven't tested the coupling's effect on the formation energy against measurement, and it can differ much between functionals and between programs.", "The hull is built from a list of measured and predicted phases of these elements, in the same method. Most of those were relaxed by a learned potential and then loosely by DFT, which in a few left the potential's cell as it was.", "In our tests the cohesive energies of Th to Cm missed by up to 1 eV per atom.", "A label such as Rb1 counts that element's sites, in the structure's order.", "The formation energy is relative to bcc Rb, fcc Ca, α-Np and O₂ molecules.", "Our list of phases has no other structure of this formula, so none was compared.", "A partly filled 5f shell has several states in r²SCAN, and a calculation can end in one that is up to 0.1 eV per atom above the lowest, with another gap and another ranking of the magnetic orders.", "The moments on neptunium are the spins alone, without the orbital moment, which opposes the spin and is usually as large or larger. The real moments on neptunium, and their order, may be quite different, or they may vanish.", "Neptunium has no stable isotope, so this crystal is radioactive.", "With spin–orbit coupling a gap in r²SCAN is usually too narrow, so it needn't be nearer the real one than the gap without.", "r²SCAN can choose the wrong magnetic order, or give one to a crystal that really has none."], "caution": "Some of these results are doubtful; see the notes after them.", "values": {"formation_energy_eV_per_atom": -2.684, "energy_above_hull_meV_per_atom": 0, "cohesive_energy_eV_per_atom": 5.0, "band_gap_eV": 1.12, "gap_is_direct": false, "least_direct_gap_eV": 1.17, "density_g_per_cm3": 5.41, "volume_Å3_per_atom": 17.14, "magnetic_order": "ferromagnetic", "kind_of_order_is_decided_in_this_method": false, "net_moment_μB_per_formula_unit": 2.0, "formation_energy_with_spin_orbit_eV_per_atom": -2.699, "band_gap_with_spin_orbit_eV": 1.02, "dimensions_of_bonding": 3, "is_polar": false, "nearest_neighbours_Å": {"Np–O": 2.17, "Ca–O": 2.4, "Rb–O": 2.84}, "neighbours": {"Rb1": "6 O (4 at 2.84 and 2 at 3.01 Å)", "Rb2": "6 O (2 at 2.85, 2 at 2.88 and 2 at 3.00 Å)", "Ca": "6 O (4 at 2.40 and 2 at 2.42 Å) [CaO₆ octahedron, angles 76 to 99°]", "Np": "6 O (4 at 2.17 and 2 at 2.19 Å) [NpO₆ octahedron, angles 85 to 95°]", "O1": "1 Np at 2.19 Å, 2 Ca at 2.40 Å and 3 Rb (2 at 2.88 and 1 at 3.01 Å)", "O2": "1 Np at 2.17 Å, 2 Ca at 2.40 and 2.42 Å and 3 Rb (1 at 2.84, 1 at 2.85 and 1 at 3.00 Å)"}, "shortest_distances_of_other_pairs_Å": {"Rb–Rb": 3.43, "Ca–Ca": 3.47, "Ca–Np": 3.5, "Rb–Ca": 3.78, "Rb–Np": 3.83}, "lowest_mixture_of_other_formulas": [{"formula": "Rb5NpO5", "space_group": "C2/m", "share_of_atoms": 0.458, "formation_energy_eV_per_atom": -2.091, "structure_is_from": "Alexandria"}, {"formula": "CaO", "space_group": "Fm-3m", "share_of_atoms": 0.333, "formation_energy_eV_per_atom": -3.219, "structure_is_from": "the Materials Project"}, {"formula": "Rb2NpO4", "space_group": "I4/mmm", "share_of_atoms": 0.146, "formation_energy_eV_per_atom": -2.708, "structure_is_from": "the Materials Project"}, {"formula": "NpO2", "space_group": "Fm-3m", "share_of_atoms": 0.062, "formation_energy_eV_per_atom": -3.689, "structure_is_from": "the Materials Project"}], "energy_above_that_mixture_meV_per_atom": -28}, "structure": {"cell": {"a": 6.08, "b": 10.465, "c": 6.763, "beta": 107.09}, "sites": [["Rb", "2a", 0, 0, 0], ["Rb", "4g", 0, 0.3279, 0], ["Ca", "4h", 0, 0.166, 0.5], ["Np", "2d", 0, 0.5, 0.5], ["O", "4i", 0.2539, 0, 0.6796], ["O", "8j", 0.2124, 0.3488, 0.6775]], "relaxed_in": "r²SCAN", "before_relaxation": {"source": "a calculated one from the Alexandria database", "space_group": "C2/m", "cell": {"a": 6.122, "b": 10.596, "c": 6.828, "beta": 107.32}, "sites": [["Rb", "2a", 0, 0, 0], ["Rb", "4g", 0, 0.3286, 0], ["Ca", "4h", 0, 0.1664, 0.5], ["Np", "2d", 0, 0.5, 0.5], ["O", "4i", 0.2576, 0, 0.6794], ["O", "8j", 0.2105, 0.3488, 0.6772]]}}, "notes_on_the_results": {"notes": ["The lowest orders that were compared lie within 1 meV per magnetic atom of each other, so in this method the crystal would order only below about 10 K, if at all, unless other pairs of spins couple more strongly.", "Through its 6 O, Ca shares edges with 3 Ca and 3 Np. Through its 6 O, Np shares edges with 6 Ca. That count leaves out Rb.", "The magnetic order is undecided, since the lowest states are too close to rank with confidence.", "The band gap is indirect, from a point near k = (0.5, 0, −0.45) to Γ. Both edges of the gap belong to the majority spin. The least direct gap within one spin lies at Γ. r²SCAN puts the filled 5f levels of neptunium too high and the empty ones too low, so the real gap may be much wider than r²SCAN's, as it was by 1.5 to 2 eV in our tests of three dioxides. Here k is in the reciprocal axes of the conventional cell."]}, "run_times": {"relaxation_and_ground_state": ["The learned potential PET-OMat, first guess at the structure, which DFT may not use (12 atoms): 15 s on 4 vCPUs (AMD EPYC).", "r²SCAN single point, 10 runs: from 7 s (12 atoms, 30 k-points, light settings) to 86 s (24 atoms, 21 k-points, spin-polarised, light settings) on 4 vCPUs (Intel Xeon), summing to 7.0 min.", "r²SCAN single point, 11 runs (spin-polarised): from 20 s (12 atoms, 192 k-points) to 77 s (24 atoms, 96 k-points) on 16 vCPUs, summing to 8.4 min.", "r²SCAN relaxation (12 atoms, 48 k-points, spin-polarised, 8 steps): 83 s on 16 vCPUs (Intel Xeon).", "r²SCAN single point with band energies, 2 runs (12 atoms, 192 k-points, spin-polarised): 22 s (bands at 15 k-points) and 27 s (bands at 119 k-points) on 16 vCPUs (AMD EPYC).", "r²SCAN single point with band energies (12 atoms, 30 k-points, bands at 18 k-points, spin-polarised): 64 s on 4 vCPUs (Intel Xeon).", "r²SCAN+SOC single point with band energies, 2 runs (12 atoms, 30 k-points): 67 s (bands at 18 k-points) and 3.1 min (with a search for the band edges over many further k-points) on 16 vCPUs (Intel Xeon).", "Together these used 4.5 vCPU-hours."]}}